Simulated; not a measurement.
{"formula": "RaCl2·2H2O", "space_group": "P2_1/c", "property": "relaxed structure and formation energy", "method": {"name": "r²SCAN", "program": "dft", "known_error": "On oxides and halides in our tests, it missed measured formation enthalpies by 0.07 eV per atom and volumes by 1% on average."}, "notes": ["The values with spin–orbit coupling rest on a further run, with no atom moved. All the others leave it out.", "The hull is built from a list of measured and predicted phases of these elements, in the same method. Most of those were relaxed by a learned potential and then loosely by DFT, which in a few left the potential's cell as it was.", "The formation energy leaves out zero-point energy, which matters with so much hydrogen.", "A label such as O1 counts that element's sites, in the structure's order.", "The formation energy is relative to bcc Ra, O₂ molecules, H₂ molecules and Cl₂ molecules.", "Our list of phases has no other structure of this formula, so none was compared.", "Nearly all the compounds of Ra from which the hull is built are copies of like elements' compounds, so a missing competing phase is likelier than usual.", "Radium has no stable isotope, so this crystal is radioactive.", "The gap in r²SCAN is typically 20 to 30% too narrow, by our tests."], "structure": {"cell": {"a": 6.863, "b": 11.072, "c": 9.882, "beta": 132.57}, "sites": [["Ra", "4e", 0.1028, 0.2132, 0.1484], ["O", "4e", 0.3124, 0.1459, 0.516], ["O", "4e", 0.4448, 0.6383, 0.5614], ["H", "4e", 0.2496, 0.0638, 0.5006], ["H", "4e", 0.4378, 0.6229, 0.4606], ["H", "4e", 0.511, 0.0606, 0.8765], ["H", "4e", 0.5052, 0.1362, 0.6055], ["Cl", "4e", 0.0804, 0.5813, 0.7136], ["Cl", "4e", 0.3375, 0.6029, 0.2033]], "relaxed_in": "r²SCAN", "before_relaxation": {"source": "a guess, made by putting other elements into another crystal's structure, with its cell estimated from like compounds, by learned potentials and a fit to DFT's volumes", "space_group": "P2_1/c", "cell": {"a": 6.808, "b": 11.14, "c": 9.798, "beta": 132.72}, "sites": [["Ra", "4e", 0.102, 0.2052, 0.1573], ["O", "4e", 0.3015, 0.1543, 0.521], ["O", "4e", 0.4485, 0.6419, 0.5705], ["H", "4e", 0.224, 0.0761, 0.5051], ["H", "4e", 0.4352, 0.6279, 0.4653], ["H", "4e", 0.4885, 0.066, 0.8604], ["H", "4e", 0.4948, 0.1404, 0.6081], ["Cl", "4e", 0.0804, 0.5842, 0.714], ["Cl", "4e", 0.3192, 0.603, 0.2008]]}}, "values": {"formation_energy_eV_per_atom": -1.668, "energy_above_hull_meV_per_atom": 0, "cohesive_energy_eV_per_atom": 3.79, "band_gap_eV": 5.77, "gap_is_direct": true, "least_direct_gap_eV": 5.77, "density_g_per_cm3": 4.0, "volume_Å3_per_atom": 15.36, "magnetic_order": "none", "formation_energy_with_spin_orbit_eV_per_atom": -1.667, "band_gap_with_spin_orbit_eV": 5.73, "least_direct_gap_with_spin_orbit_eV": 5.73, "dimensions_of_bonding": 3, "is_polar": false, "nearest_neighbours_Å": {"O–H": 0.97, "H–Cl": 2.15, "Ra–O": 2.92}, "neighbours": {"Ra": "4 O (1 at 2.92, 1 at 2.93 and 2 at 2.96 Å) and 5 Cl at 3.23 to 3.35 Å", "O1 and O2": "2 H at 0.97 to 0.98 Å (103 to 105° apart) and 2 Ra at 2.92 to 2.96 Å (Ra–O–Ra 116 to 123°)", "H1": "1 O at 0.97 Å, facing 1 Cl at 2.48 Å (O–H···Cl 137°)", "H2, H3 and H4": "1 O at 0.98 Å, facing 1 Cl at 2.15 to 2.21 Å (O–H···Cl 168 to 170°)", "Cl1": "1 H at 2.19 Å (bonded to another atom) and 3 Ra (1 at 3.23, 1 at 3.31 and 1 at 3.35 Å)", "Cl2": "2 H at 2.15 and 2.21 Å (bonded to other atoms) and 2 Ra at 3.28 and 3.34 Å (Ra–Cl–Ra 102°)"}, "lowest_mixture_of_other_formulas": [{"formula": "RaCl2·H2O", "space_group": "Pnma", "share_of_atoms": 0.667, "formation_energy_eV_per_atom": -1.971, "structure_is_by_analogy": true}, {"formula": "H2O", "space_group": "Cmc2_1", "share_of_atoms": 0.333, "formation_energy_eV_per_atom": -1.045, "structure_is_from": "the Materials Project"}], "energy_above_that_mixture_meV_per_atom": -5}, "measured": ["Measured on RaCl2(H2O)2 (phase not stated): formation enthalpy -1464 kJ/mol, or -1.686 eV/atom (298 K).", "Measured on RaCl2(H2O)2 (phase not stated): formation enthalpy -1464 kJ/mol (298 K)."], "notes_on_the_results": {"notes": ["DFT reaches this structure both by itself and after a learned potential has taken the relaxation's first steps. No distortion of lower symmetry was looked for, except any that an order of spins or orbitals brings, so the crystal may be unstable against one.", "Through its 4 O and 5 Cl, Ra shares edges with 5 Ra, and corners with 2 Ra.", "The relaxed crystal is itself among the listed phases, one built by analogy with a form of BaO₂H₄Cl₂.", "No moments survive from a start with parallel spins.", "The band gap is direct, at Γ."]}, "run_times": {"relaxation_and_ground_state": ["The learned potential PET-MAD, first guess at the structure, which DFT may not use (36 atoms): 10 s on 4 vCPUs (Intel Xeon).", "r²SCAN single point, 3 runs (36 atoms): from 27 s (72 k-points) to 62 s (16 k-points, spin-polarised) on 16 vCPUs (Intel Xeon), summing to 2.1 min.", "r²SCAN single point (36 atoms, 12 k-points): 39 s on 4 vCPUs (Intel Xeon).", "r²SCAN relaxation, 3 runs (36 atoms): from 33 s (16 k-points, 2 steps) to 2.7 min (18 k-points, 15 steps) on 16 vCPUs (Intel Xeon), summing to 4.3 min.", "r²SCAN single point with band energies, 2 runs (36 atoms, 16 k-points): 14 s (bands at 5 k-points) and 35 s (bands at 57 k-points) on 16 vCPUs (Intel Xeon).", "r²SCAN+SOC single point with band energies (36 atoms, 12 k-points, bands at 11 k-points): 1.7 min on 16 vCPUs (AMD EPYC).", "Together these used 2.4 vCPU-hours."]}}